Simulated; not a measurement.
{"formula": "ReGaGe", "space_group": "I4mm", "property": "relaxed structure and formation energy", "method": {"name": "r²SCAN", "program": "our DFT code", "known_error": "On alloys and other crystals with few anions or none in our tests, it missed measured formation enthalpies by 0.05 eV per atom and volumes by 1.5% on average. Its competing phases and elements may have used any of our builds. Put on one zero, their energies agreed within 0.13 meV per atom in nine of ten, but about one magnetic run in fifty ended in another state."}, "notes": ["A learned potential took the relaxation's first steps, and DFT finished it. No distortion of lower symmetry was looked for, except any that an order of spins or orbitals brings, so the crystal may be unstable against one.", "The hull is built from a list of measured and predicted phases of these elements, in the same method. Most of those were relaxed by a learned potential and then loosely by DFT, which in a few left the potential's cell as it was.", "In our tests the cohesive energies of 22 transition metals missed by 0.4 eV per atom on average, and a compound carries its elements' errors in proportion.", "The formation energy is relative to hcp Re, α-Ga and diamond Ge.", "Our list of phases has no other structure of this formula, so none was compared.", "In an intermetallic compound, boride, carbide or silicide of a transition metal, the gap in r²SCAN can be too wide as well as too narrow."], "caution": "Some of these results are doubtful; see the notes after them.", "values": {"formation_energy_eV_per_atom": -0.04, "energy_above_hull_meV_per_atom": 35, "cohesive_energy_eV_per_atom": 4.79, "band_gap_eV": 0.09, "gap_is_direct": false, "least_direct_gap_eV": 0.56, "density_g_per_cm3": 12.62, "volume_Å3_per_atom": 14.41, "magnetic_order": "none", "formation_energy_with_spin_orbit_eV_per_atom": -0.01, "band_gap_with_spin_orbit_eV": 0.0, "states_at_fermi_level_with_spin_orbit_per_eV_per_atom": 0.006, "dimensions_of_bonding": 3, "is_polar": true, "nearest_neighbours_Å": {"Re–Ge": 2.64, "Ga–Ge": 2.66}, "neighbours": {"Re": "5 Ge (4 at 2.64 and 1 at 2.79 Å), 5 Ga (4 at 2.68 and 1 at 2.70 Å) and 4 Re at 3.26 Å", "Ga": "5 Ge (1 at 2.66 and 4 at 2.70 Å) and 5 Re (4 at 2.68 and 1 at 2.70 Å)", "Ge": "5 Re (4 at 2.64 and 1 at 2.79 Å) and 5 Ga (1 at 2.66 and 4 at 2.70 Å)"}, "shortest_distances_of_other_pairs_Å": {"Ga–Ga": 3.26, "Ge–Ge": 3.26}, "lowest_mixture_of_other_formulas": [{"formula": "ReGa2Ge", "space_group": "P2_1/c", "share_of_atoms": 0.444, "formation_energy_eV_per_atom": -0.105, "structure_is_from": "our own calculations"}, {"formula": "Re2Ga", "space_group": "P6_3/mmc", "share_of_atoms": 0.333, "formation_energy_eV_per_atom": -0.085, "structure_is_from": "our own calculations"}, {"formula": "Ge", "share_of_atoms": 0.222}], "energy_above_that_mixture_meV_per_atom": 35}, "structure": {"cell": {"a": 3.258, "c": 8.144}, "sites": [["Re", "2a", 0, 0, 0], ["Ga", "2a", 0, 0, 0.331], ["Ge", "2a", 0, 0, 0.6571]], "relaxed_in": "r²SCAN", "before_relaxation": {"source": "a calculated one, made by putting other elements into a structure from the Materials Project or the Crystallography Open Database and relaxing it with the learned potential PET-OMat", "space_group": "I4mm", "cell": {"a": 3.282, "c": 8.237}, "sites": [["Re", "2a", 0, 0, 0], ["Ga", "2a", 0, 0, 0.3311], ["Ge", "2a", 0, 0, 0.6575]]}}, "notes_on_the_results": {"notes": ["The values with spin–orbit coupling rest on a further run, with no atom moved. All the others leave it out. In our tests on six compounds, our DFT code and VASP differed by 0.01 eV per atom on average in the coupling's effect on the formation energy. The states at the Fermi level that it has with the coupling are averaged over about 0.1 eV, and the mesh of k-points doesn't resolve so few.", "With a gap as narrow as this crystal's, r²SCAN can put the wrong valley lowest, as it does in Ge.", "The relaxed crystal is itself among the listed phases, one built by analogy with a form of ReAlGe.", "No moments survive from a start with parallel spins.", "The band gap is indirect, from the zone-boundary point k = (0, 0, 1) to a point near k = (0.17, 0, 1). The least direct gap lies at the zone-boundary point k = (0, 0, 1). Here k is in the reciprocal axes of the conventional cell.", "With spin–orbit coupling it has no gap, as the valence and conduction bands touch."]}, "run_times": {"relaxation_and_ground_state": ["Our DFT code, r²SCAN single point, 6 runs (3 atoms): from 4 s (864 k-points) to 7 s (243 k-points) on 4 vCPUs, summing to 33 s.", "Our DFT code, r²SCAN relaxation, 2 runs (3 atoms): 7 s (400 k-points, 5 steps) and 20 s (4,800 k-points, 4 steps) on 4 vCPUs (Intel Xeon).", "Our DFT code, r²SCAN single point with band energies, 2 runs (3 atoms, 512 k-points): 6 s (bands at 36 k-points) and 12 s (bands at 285 k-points) on 4 vCPUs (Intel Xeon 6975P-C).", "Our DFT code, r²SCAN+SOC single point with band energies (3 atoms, 243 k-points, bands at 10 k-points): 7 s on 4 vCPUs (Intel Xeon 6975P-C).", "Our DFT code, r²SCAN+SOC single point with density of states (3 atoms, 3,087 k-points): 63 s on 4 vCPUs (AMD EPYC 9R45).", "Together these used 9.9 vCPU-minutes."]}}